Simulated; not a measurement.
{"formula": "TbPdGa2", "space_group": "Cmcm", "property": "surface energy and work function", "of": {"face": "(1 1 0)", "termination": "Tb, with Pd at 0.45 Å beneath it as cut"}, "method": {"name": "r²SCAN on a slab", "program": "our DFT code", "known_error": "In our r²SCAN tests, work functions were 0.2 eV too low on average and up to 0.7 (37 faces of 16 crystals), and five elements' mean surface energies within 21% of measurement; compounds' are untested."}, "notes": ["The surface stress is rough: in our test on one face of a metal, it went from 0.8 to 1.9 N/m with the mesh and the thickness.", "The cut breaks 22.1 Tb–Ga (3.01 to 3.37 Å), 11.0 Pd–Ga (2.66 Å), 11.0 Tb–Pd (2.93 to 3.06 Å) and 5.5 Tb–Tb (3.75 Å) bonds per nm², for the two new faces together.", "The slab is bare and stoichiometric. A learned potential (PET-OMat) chose its cut and starting positions, from which r²SCAN relaxed it. A reconstruction may have been missed, and no other thickness was tried.", "The remaining notes are on the crystal's structure and ground state.", "Tb is calculated as trivalent, with its 4f electrons held in the core, so their moment and levels are left out. Its PAW file is pslibrary's, regenerated with an added f projector that was set by agreement with VASP."], "values": {"surface_energy_J_per_m2": 1.47, "work_function_eV": 2.96, "tensile_surface_stress_averaged_over_directions_N_per_m": 1.1, "outer_atoms_move_out_from_slab_middle_A": {"Tb": -0.24}}, "structure": {"cell": {"a": 4.418, "b": 10.105, "c": 6.577}, "sites": [["Tb", "4c", 0, 0.0896, 0.25], ["Pd", "4c", 0, 0.7998, 0.25], ["Ga", "8f", 0, 0.3729, 0.0546]], "relaxed_in": "r²SCAN", "starting_structure": "a calculated one from the Materials Project", "slab": {"atoms": 24, "thickness_A": 12.1, "surface_cell": {"a": 5.51, "b": 6.58, "gamma": 90.0}}}, "ground_state": {"method": "r²SCAN", "program": "our DFT code", "energy_above_hull_meV_per_atom": 0, "magnetic_order_without_4f_moments": "none"}, "notes_on_the_results": {"notes": ["Another cut of this face gives 1.52 J/m²."]}, "run_times": {"this_property": ["The learned potential PET-OMat, first guess at the structure, which DFT may not use (8 atoms): 14 s on 4 vCPUs (AMD EPYC).", "The learned potential PET-OMat, screening and relaxations of candidate slabs, 3 runs (at most 112 atoms): from 47 s (1 face) to 2.8 min (13 faces) on 16 vCPUs (AMD EPYC), summing to 4.5 min.", "Our DFT code, r²SCAN relaxation in a fixed cell, 4 runs (cell with vacuum): from 25 s (16 atoms, 81 k-points, 5 steps) to 43 s (24 atoms, 42 k-points, 5 steps) on 16 vCPUs (AMD EPYC), summing to 2.2 min.", "Our DFT code, r²SCAN single point, 7 runs: from 11 s (8 atoms, 1,521 k-points) to 40 s (24 atoms, 90 k-points, cell with vacuum) on 16 vCPUs (AMD EPYC), summing to 3.0 min.", "Together these used 2.6 vCPU-hours.", "These runs were for 4 cuts of its faces together."]}}